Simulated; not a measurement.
{"formula": "RbNdMo2O8", "space_group": "Pbcn", "property": "point defect", "of": {"defect": "Nd on Mo's site"}, "method": {"name": "r²SCAN supercell at one k-point, searched from several starting structures in PBEsol, corrected for its size, and set against HSE06's band edges, with the 4f electrons of Nd held in the core, as many as Nd³⁺ has", "program": "VASP 6.6.1, with our DFT code for the band edges and the permittivity, and pydefect 0.10.1 for the correction", "known_error": "This sort of defect wasn't checked systematically, but donors' levels deeper than 0.1 eV were 0.4 eV from measured ones on average, and anion vacancies' 0.6 eV; any level at which the 4f shell of Nd gains or loses an electron is missing, and so is any charge that needs one; formation energies were 0.5 eV off for Schottky and Frenkel pairs, nearly all in halides, and a like calculation of neutral oxygen vacancies was 0.8 eV off."}, "notes": ["Aligned by the mean electrostatic potential, HSE06's valence-band top lies 0.70 eV below r²SCAN's, and its conduction-band bottom 0.36 eV above r²SCAN's, whose gap is 4.07 eV with the supercell's settings. The 4f electrons of Nd are held in the core, so any band edge, level or trapping that they would bring is left out. Unless it is said below, a deep level stays put while those edges move, so its depth changes by that edge's shift.", "The remaining notes are on the crystal's structure and ground state.", "Nd is calculated as trivalent, with its 4f electrons held in the core, so their moment and levels are left out. Its PAW file is pslibrary's, regenerated with an added f projector that was set by agreement with VASP.", "The gap in r²SCAN is usually too narrow, but the 4f levels that are left out, above all Pr's and Tb's, can really lie inside a wide gap, and make the real one narrower still."], "caution": "Some of these results are doubtful; see the notes after them.", "values": {"host_band_gap_eV": 5.13, "stable_charges": [3, 2, 1, 0, -1, -2, -3], "transition_levels": [{"charges": "+3/+2", "above_valence_band_eV": 0.78, "below_conduction_band_eV": 4.35}, {"charges": "+2/+1", "above_valence_band_eV": 1.46, "below_conduction_band_eV": 3.67}, {"charges": "+1/0", "above_valence_band_eV": 1.58, "below_conduction_band_eV": 3.55}, {"charges": "0/-1", "above_valence_band_eV": 3.06, "below_conduction_band_eV": 2.07}, {"charges": "-1/-2", "above_valence_band_eV": 3.33, "below_conduction_band_eV": 1.8}, {"charges": "-2/-3", "above_valence_band_eV": 3.97, "below_conduction_band_eV": 1.16}], "formation_energy_with_fermi_level_at_valence_band_top_eV": {"+3": 0.32, "+2": 1.09, "+1": 2.56, "0": 4.14, "-1": 7.2, "-2": 10.53, "-3": 14.5}, "formation_energy_with_fermi_level_in_mid_gap_eV": 4.14, "growth_for_these_energies": {"favours_the_defect": "most", "chemical_potentials_from_elements_at_0_K_eV": {"Nd": -7.71, "Mo": -6.1}, "in_equilibrium_with": ["O₂ gas at 1000 K and 1 bar", "solid Rb₂MoO₄ from the Materials Project", "solid Nd₂MoO₆ from the Materials Project"]}, "opposite_growth": {"chemical_potentials_from_elements_at_0_K_eV": {"Nd": -6.99, "Mo": -1.68}, "in_equilibrium_with": ["solid MoO₂ from the Materials Project", "solid RbMo₂O₆ from our own calculations"], "adds_to_formation_energy_eV": 3.7}, "unpaired_electrons_outside_4f_shells": {"+3": 0, "+2": 1, "+1": null, "0": 1, "-1": 0, "-2": 1, "-3": 0}, "capture_of_a_carrier": {"charge_before": -1, "captures": "hole", "zero_phonon_line_eV": 3.06, "relaxation_energy_eV": 1.44, "mean_phonon_energy_meV": 68, "huang_rhys_factor": 21.2, "classical_barrier_to_nonradiative_capture_eV": 0.46, "emission_peak_if_radiative_eV": 1.63, "emission_width_at_300_K_eV": 0.79}}, "structure": {"cell": {"a": 5.184, "b": 19.056, "c": 8.261}, "sites": [["Rb", "4c", 0, 0.2299, 0.25], ["Nd", "4c", 0, 0.9933, 0.25], ["Mo", "8d", 0.0197, 0.3995, 0.5158], ["O", "8d", 0.1034, 0.3156, 0.9748], ["O", "8d", 0.2348, 0.4091, 0.683], ["O", "8d", 0.2205, 0.4015, 0.3431], ["O", "8d", 0.2452, 0.4629, 0.0011]], "relaxed_in": "r²SCAN", "starting_structure": "a measured one from the Crystallography Open Database"}, "ground_state": {"method": "r²SCAN", "program": "our DFT code", "energy_above_hull_meV_per_atom": 0, "magnetic_order_without_4f_moments": "none"}, "notes_on_the_results": {"notes": ["Charges from +3 to −3 were calculated, in a supercell of 96 atoms whose images lie 9.8 Å apart. There, at one mean-value k-point, away from Γ, VASP relaxed 28 defect structures with PBEsol, and then, with r²SCAN, the best at each charge that the defect held. A relaxation stops, often at its first step in the second functional, once it is predicted to gain under 4 meV more in the first or 8 meV in the second, and that gain is counted. One that runs out of steps may have up to 50 meV left. The size correction (after Kumagai and Oba) uses a static permittivity taken as 6.3 to 10.4 by axis. In our DFT code's perturbation theory with r²SCAN a polar vibration is too near zero in frequency to fix the permittivity, and that vibration is taken as real and very soft.", "At a charge of −3, it has 4 O at 2.10 to 2.38 Å, where Mo had 4 O at 1.72 to 1.84 Å, and 3 O atoms have moved 0.5 to 0.7 Å away from the defect's site. At a charge of −2, with one unpaired electron and 95% of the atoms' spin on one O, it has 6 O at 2.24 to 2.64 Å, where Mo had 5 O at 1.72 to 2.82 Å, and lies 0.3 Å off the site. At a charge of −1, it has 6 O at 2.24 to 2.54 Å, where Mo had 4 O at 1.72 to 1.84 Å, and lies 0.3 Å off the site, and one O atom has moved 2.0 Å off its site, and two O have formed a bond of 1.49 Å. At a charge of 0, with one unpaired electron and 94% of the atoms' spin on two O, it has 6 O at 2.19 to 2.53 Å, where Mo had 4 O at 1.72 to 1.84 Å, and lies 0.3 Å off the site, and one O atom has moved 2.3 Å off its site, and two O have formed a bond of 1.33 Å. At a charge of +1, it has 7 O at 2.15 to 2.54 Å, where Mo had 4 O at 1.72 to 1.84 Å, and lies 0.6 Å off the site, and one O atom has moved 2.4 Å off its site, and two O have formed a bond of 1.48 Å.", "At a charge of −1 the defect can capture a hole from the valence-band top, which frees 3.06 eV. The atoms then move, by 4.5 amu^½ Å in mass-weighted distance, and give 1.44 eV to phonons, so the emission peaks at 1.63 eV. Of that relaxation, 0.28 eV is the correction for the cell's size, mostly for the ions' polarisation beyond it. The motion and its forces are only those within the cell. By the forces that set off that motion, the phonons' mean energy is 68 meV, and so the Huang–Rhys factor is 21. That makes the band 0.74 eV wide at half its height in the cold, and 0.79 eV at 300 K. The two states' parabolas cross 0.46 eV up, which is the classical barrier to capture without light. Any error in HSE06's gap passes into these energies. Stiff modes rule the phonons' mean energy, so the Huang–Rhys factor is a lower bound. This isn't the light of a transition within Nd's own d or f shells, which wasn't calculated. The hole is taken from its band's edge, though by this method it first traps itself in this crystal, by 0.89 eV, which would lower the zero-phonon line by as much. In our tests in GaN, this method's emission peaks were 0.15 to 0.9 eV too low.", "At a charge of −3 at least one starting structure didn't settle, or rearranged the whole cell, and is left out. The spin isn't settled, since with two unpaired electrons the charge of +1 lies only about 0.13 eV higher than with none.", "O₂ is taken as no richer than at 1000 K and 1 bar, and all else is at 0 K. With the Fermi level less than 0.30 eV below the conduction-band bottom its energy is below zero, so it would form until it had pushed the Fermi level back.", "By this method, the last hole at a charge of +3 is bound hardly more deeply, if at all, than one that traps itself in the perfect crystal, which gains 0.89 eV with its self-interaction avoided. So it may belong or pass to the host, and that charge may not be stable. The charge +1 is stable by only 0.06 eV, which is within this method's error, so it may not be stable at all. Its structure at a charge of +3 and +2 isn't described here, and may differ by bonds that are broken or made. Each charge's spin was chosen at a k-point that splits degenerate levels, and in PBEsol unless another came close there, so a higher one may be the true one. This Nd has no valence electron left to give once the defect's charge is −3, so at −1 and +1 the further holes are on the host's atoms. Only the nearest neighbours are listed, so longer bonds may be left out. In such a compound of Mo, HSE06's gap may be too wide as well as too narrow, and the levels' depths err with it. The edges' error also passes into the formation energies of charged states, and of those with a shallow or localised carrier."]}, "run_times": {"this_property": ["Our DFT code, r²SCAN single point (48 atoms, 12 k-points): 31 s on 4 vCPUs (AMD EPYC).", "Our DFT code, HSE06 single point with band energies (48 atoms, 8 k-points, bands at 1 k-point): 2.8 min on 32 vCPUs (AMD EPYC).", "Our DFT code, r²SCAN single point with band energies (48 atoms, 24 k-points, bands at 4 k-points): 17 s on 16 vCPUs (AMD EPYC).", "Our DFT code, r²SCAN DFPT Γ-point phonons, permittivity and Born charges with their ground state (48 atoms, 12 k-points): 29 min on 16 vCPUs (AMD EPYC).", "pydefect, finite-size charge corrections, 32 runs: 2 to 4 s each on 4 vCPUs, summing to 86 s.", "Its runs, timed or not, include those on the perfect crystal, and any on an element, but not those behind its hull of competing phases."]}}